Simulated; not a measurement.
{"formula": "Sr2Rh3As2", "space_group": "C2/m", "property": "electric field gradients and quadrupole couplings", "method": {"name": "r²SCAN", "program": "dft", "known_error": "In our tests on 74 crystals, 83 quadrupole couplings of various elements lay typically 10% from the measured ones, and within 25% four times in five, though small ones can be far off."}, "notes": ["The gradients are for atoms at rest. Vzz is the tensor's principal value of largest size. A coupling is the size of eQVzz/h, for the isotope's tabulated quadrupole moment Q (Stone, IAEA, INDC(NDS)-0833, 2021). A site's number counts its element's sites in the structure's order."], "caution": "Some of these results are doubtful; see the notes after them.", "structure": {"cell": {"a": 11.283, "b": 3.929, "c": 7.25, "beta": 114.84}, "sites": [["Sr", "4i", 0.3762, 0, 0.2387], ["Rh", "2a", 0, 0, 0], ["Rh", "4i", 0.1578, 0, 0.4187], ["As", "4i", 0.3522, 0, 0.7778]], "relaxed_in": "r²SCAN", "starting_structure": "a calculated one from the Alexandria database"}, "values": {"sites": {"Sr": {"Vzz_1e21_V_per_m2": -7.62, "asymmetry": 0.63, "isotope": "87Sr", "quadrupole_coupling_size_MHz": 56.2, "highest_NQR_line_MHz": 9.06}, "Rh1": {"Vzz_1e21_V_per_m2": -9.25, "asymmetry": 0.08}, "Rh2": {"Vzz_1e21_V_per_m2": -7.02, "asymmetry": 0.99}, "As": {"Vzz_1e21_V_per_m2": -6.72, "asymmetry": 0.53, "Vzz_axis": "at 64° to its shortest bond (to Rh)", "isotope": "75As", "quadrupole_coupling_size_MHz": 50.6, "highest_NQR_line_MHz": 26.4}}}, "ground_state": {"method": "r²SCAN", "program": "dft", "energy_above_hull_meV_per_atom": 123, "magnetic_order": "none"}, "notes_on_the_results": {"notes": ["By Löwdin's projections, As's p orbital along the axis of Vzz holds 1.30 electrons, and the two across it 1.15 each on average. These counts move charge from anions to cations, so they compare only between sites with like neighbours, and to about 0.03 electron. In our tests an imbalance of under 0.2 electron followed the gradient poorly.", "At Sr, Rh1 and Rh2, a coarser mesh of k-points may change the gradient by up to a quarter, or by 0.04 × 10²¹ V/m² where it is small.", "Where the asymmetry is near 1, Vzz's sign and axis say little."]}, "run_times": {"this_property": ["r²SCAN single point with electric field gradients, 2 runs (7 atoms): 23 s (1,323 k-points) and 57 s (2,916 k-points) on 16 vCPUs (Intel Xeon).", "r²SCAN single point (7 atoms, 720 k-points): 15 s on 16 vCPUs (Intel Xeon).", "Together these used 25 vCPU-minutes."]}}